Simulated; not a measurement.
{"formula": "AgBiO3", "space_group": "R-3", "property": "optical response and colour of a metal", "method": {"name": "r²SCAN", "program": "dft", "known_error": "In our tests on 21 metals, its reflectance near 633 nm missed the measured one by 4 percentage points in the median, but by 19 to 28 in copper, TiN and AuAl₂, and in an earlier test by 38 in VN."}, "notes": ["The spectrum is that of independent particles, without local fields or spin–orbit coupling. The free electrons' damping isn't calculated, but taken as 0.1 eV. The transitions between bands are smeared by 0.1 eV, and their lifetimes, which would smooth peaks and dips, are left out.", "A reflectance is a flat surface's at normal incidence, and the colour is that of its mirror reflection in daylight. They and ε are means over polarisations. The film is free-standing and has that mean ε, and the sunlight is AM1.5G. The sphere is far smaller than the wavelength, and a value for a range is a mean over photon energy.", "r²SCAN puts the filled d bands of Ag too high, so any transitions from them begin too low, in a true metal by some tenths of an eV.", "The remaining notes are on the crystal's structure and ground state.", "r²SCAN puts Cu's and Ag's filled d levels too high, so such a compound's gap is typically 0.8 to 1.5 eV too narrow, and can close."], "caution": "Some of these results are doubtful; see the notes after them.", "values": {"unscreened_plasma_energy_of_free_electrons_eV": null, "polarisation_of_plasmon_and_onset": "none, as they are those of the mean ε", "lowest_plasmon_eV": null, "interband_onset_eV": null, "reflectance_percent": {"450 nm": 18, "550 nm": 24, "633 nm": 25, "650 nm": 26}, "permittivity_at_633_nm": {"ε1": 4.1, "ε2": 5.1}, "interband_ε2": {"0.5 eV": 9.5, "0.75 eV": 4.9, "1 eV": 4.5, "1.25 eV": 5.3, "1.5 eV": 5.3, "2 eV": 5.0, "3 eV": 3.2, "5 eV": 2.4}, "colour_CIELAB": {"L*": 56, "a*": 0, "b*": 9, "C*": 9}, "sunlight_absorbed_by_an_opaque_piece_percent": 75, "daylight_through_a_10_nm_film_percent": 61, "width_of_hyperbolic_range_eV": 0.0, "absorption_of_a_small_sphere_in_water_um2_per_um3": {"400 to 700 nm": 17, "700 to 1350 nm": 6.0}, "mean_interband_ε2_from_800_to_2500_nm": 5.4}, "structure": {"cell": {"a": 5.682, "c": 15.803}, "sites": [["Ag", "6c", 0, 0, 0.1319], ["Bi", "6c", 0, 0, 0.3425], ["O", "18f", 0.015, 0.3862, 0.925]], "relaxed_in": "r²SCAN", "starting_structure": "a measured one from the Crystallography Open Database"}, "measured": ["The measured optical gap is 0.75 eV, taken as an indirect gap, at an unstated temperature, by diffuse reflectance, on nanoparticles, taken here to be of the form with space group R-3 (Boruah et al., AIChE Annual Meeting, 2019).", "A measured optical gap includes the effect of vibrations, which usually narrow it, by as much as 1 eV in the widest gaps. The exciton's binding lowers it too, and only some calculations include that. It can lie above a calculated one where the gap is indirect or forbidden, or where it is read from a Tauc plot, which depends on the kind of transition that is assumed."], "ground_state": {"method": "r²SCAN", "program": "dft", "energy_above_hull_meV_per_atom": 61, "magnetic_order": "none"}, "notes_on_the_results": {"notes": ["A gap has been measured in this crystal, though the bands that are used here have none. So it may really be no metal, and the results hold only for the calculated state.", "In this method it is a semimetal, whose few free carriers depend on how the Fermi level is smeared. Their plasma energy comes out about 0.7 eV, which is too rough to count as a value, and the plasmon gets none either.", "Up to 8 eV, the mean ε₂ of the transitions between bands has local peaks of 6.3 at 1.8 eV and 5.8 at 7.8 eV. It is already over 1 at 0.3 eV, the lowest energy that is looked at, so no onset is given.", "At 633 nm, depending on the polarisation, it reflects 23% across c and 27% along c, a contrast of 4 points.", "Between 0.5 and 5 eV, a small sphere of it in water absorbs with its most prominent peak at 3.52 eV, where its cross-section for each volume is 26 μm² per μm³ and ε is 2.0 + 3.2i. The sphere's plasmon needs ε₁ near −3.5 and a small ε₂.", "From 7.87 eV to 8 eV, the highest that is looked at, ε₁ is negative for one polarisation and positive for another. But to count as hyperbolic it has to be larger in size than ε₂ in both, and no such range is 0.05 eV wide. Within that stretch it comes nearest at 7.99 eV, where ε is 1.1 + 3.5i across c and −1.2 + 4.7i along c."]}, "run_times": {"this_property": ["r²SCAN single point with independent-particle optics (10 atoms, 432 k-points, 46 empty bands): 63 min on 4 vCPUs (AMD EPYC)."]}}